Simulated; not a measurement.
{"formula": "V6NiAu", "space_group": "Pm-3", "property": "electric field gradients and quadrupole couplings", "method": {"name": "r²SCAN", "program": "our DFT code", "known_error": "In our tests on 74 crystals, none a known magnet or with a U, 83 quadrupole couplings lay typically 10% from the measured ones, but small ones can be far off, and in four salts with nearly degenerate d orbitals Fe's Mössbauer splittings were mostly 1.6 to 3 times too large."}, "notes": ["The gradients are for atoms at rest. Vzz is the tensor's principal value of largest size. A coupling is the size of eQVzz/h, for the isotope's tabulated quadrupole moment Q (Stone, IAEA, INDC(NDS)-0833, 2021).", "Spin–orbit coupling is left out, which can move the gradients at and beside Au. In our tests it moved some heavy elements' by next to nothing, and Bi's in Bi₂Se₃ by over half.", "The gradient at Ni is less sure than the known error says. In our repeats of gradients over 0.3 × 10²¹ V/m² that passed our other checks, our DFT code's and VASP's sizes differed by over a quarter at 17 of 48 sites of Ni and 12 of 44 of Ir, against 4% of all others.", "The gradients are those of the magnetic state, whose order, uneven filling of the orbitals or slight distortion can give a site a gradient or an asymmetry that the structure's symmetry forbids. Where it makes a site's atoms differ, the largest is given. An NQR line leaves out the hyperfine field of that order, which would split it.", "The remaining notes are on the crystal's structure and ground state.", "r²SCAN can give a metal moments that are too large, or that the real one lacks, and can choose the wrong order."], "caution": "Some of these results are doubtful; see the notes after them.", "structure": {"cell": {"a": 4.769}, "sites": [["V", "6f", 0.242, 0, 0.5], ["Ni", "1a", 0, 0, 0], ["Au", "1b", 0.5, 0.5, 0.5]], "relaxed_in": "r²SCAN", "starting_structure": "a calculated one from the Open Quantum Materials Database"}, "values": {"sites": {"V": {"Vzz_1e21_V_per_m2": 0.99, "asymmetry": 0.09, "Vzz_axis": "towards a neighbouring V", "isotope": "51V", "quadrupole_coupling_size_MHz": 1.25, "highest_NQR_line_MHz": 0.268}, "Ni": {"Vzz_1e21_V_per_m2": -0.14, "asymmetry": 0.0, "isotope": "61Ni", "quadrupole_coupling_size_MHz": 0.536, "highest_NQR_line_MHz": 0.268}, "Au": {"Vzz_1e21_V_per_m2": null}}}, "ground_state": {"method": "r²SCAN", "program": "our DFT code", "energy_above_hull_meV_per_atom": 32, "magnetic_order": "antiferromagnetic"}, "notes_on_the_results": {"notes": ["In 10²¹ V/m², Vzz comes out as +0.11 (asymmetry 0.00) at Au. That isn't given as a value, since this run lacks the harder PAW data that we use for that element.", "Among the atoms of V, Vzz lies along 3 different directions.", "By Löwdin's projections, V's d orbitals hold 4.02 electrons, and dxy + dx²−y² − (dxz + dyz)/2 − dz² is −0.37, with z along the axis of Vzz. These counts move charge from anions to cations, so they compare only between sites with like neighbours, and to about 0.03 electron. A positive imbalance makes Vzz more positive, but uneven p orbitals, which aren't counted, often outweigh it.", "At Ni, a coarser mesh of k-points may change the gradient by up to a quarter, or by 0.04 × 10²¹ V/m² where it is small."]}, "run_times": {"this_property": ["Our DFT code, r²SCAN single point with electric field gradients, 2 runs (8 atoms, spin-polarised): 2.3 min (2,000 k-points) and 3.6 min (3,456 k-points) on 16 vCPUs (AMD EPYC).", "Our DFT code, r²SCAN single point (8 atoms, 864 k-points, spin-polarised): 74 s on 16 vCPUs (AMD EPYC).", "Together these used 1.9 vCPU-hours."]}}